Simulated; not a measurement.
{"formula": "CuIn3Ga3Ge2", "space_group": "P-62m", "property": "relaxed structure and formation energy", "method": {"name": "r²SCAN", "program": "dft", "known_error": "On alloys and other crystals with few anions or none in our tests, it missed measured formation enthalpies by 0.05 eV per atom and volumes by 1.5% on average. Its competing phases and elements may have used any of our builds. Put on one zero, their energies agreed within 0.13 meV per atom in nine of ten, but about one magnetic run in fifty ended in another state."}, "notes": ["A learned potential took the relaxation's first steps, and DFT finished it. No distortion of lower symmetry was looked for, except any that an order of spins or orbitals brings, so the crystal may be unstable against one.", "The hull is built from a list of measured and predicted phases of these elements, in the same method. Most of those were relaxed by a learned potential and then loosely by DFT, which in a few left the potential's cell as it was.", "In our tests the cohesive energies of 22 transition metals missed by 0.4 eV per atom on average, and a compound carries its elements' errors in proportion.", "The states at the Fermi level are averaged over about 0.1 eV.", "Our list of phases has no other structure of this formula, so none was compared."], "structure": {"cell": {"a": 7.087, "c": 4.118}, "sites": [["Cu", "1a", 0, 0, 0], ["In", "3f", 0.3864, 0, 0], ["Ga", "3g", 0.7625, 0, 0.5], ["Ge", "2d", "1/3", "2/3", 0.5]], "relaxed_in": "r²SCAN", "before_relaxation": {"source": "a calculated one from the Alexandria database", "space_group": "P-62m", "cell": {"a": 7.335, "c": 4.036}, "sites": [["Cu", "1a", 0, 0, 0], ["In", "3f", 0.3863, 0, 0], ["Ga", "3g", 0.7599, 0, 0.5], ["Ge", "2d", "1/3", "2/3", 0.5]]}}, "values": {"formation_energy_eV_per_atom": 0.106, "energy_above_hull_meV_per_atom": 139, "cohesive_energy_eV_per_atom": 2.94, "band_gap_eV": 0.0, "states_at_fermi_level_per_eV_per_atom": 0.37, "unenhanced_sommerfeld_coefficient_mJ_per_K2_per_mol_of_atoms": 0.88, "density_g_per_cm3": 7.07, "volume_Å3_per_atom": 19.9, "magnetic_order": "none", "dimensions_of_bonding": 3, "is_polar": false, "nearest_neighbours_Å": {"Cu–Ga": 2.66, "Cu–In": 2.74, "Ga–Ge": 2.77}, "neighbours": {"Cu": "6 Ga at 2.66 Å and 3 In at 2.74 Å", "In": "1 Cu at 2.74 Å, 4 Ge at 3.01 Å and 6 Ga (4 at 3.16 and 2 at 3.37 Å)", "Ga": "2 Cu at 2.66 Å, 2 Ge at 2.77 Å, 2 Ga at 2.92 Å and 6 In (4 at 3.16 and 2 at 3.37 Å)", "Ge": "3 Ga at 2.77 Å and 6 In at 3.01 Å"}, "shortest_distances_of_other_pairs_Å": {"In–In": 3.81}, "lowest_mixture_of_other_formulas": [{"formula": "CuGa2", "space_group": "Fm-3m", "share_of_atoms": 0.333, "formation_energy_eV_per_atom": -0.099, "structure_is_by_analogy": true}, {"formula": "In", "share_of_atoms": 0.333}, {"formula": "Ge", "share_of_atoms": 0.222}, {"formula": "Ga", "share_of_atoms": 0.111}], "energy_above_that_mixture_meV_per_atom": 139}, "notes_on_the_results": {"notes": ["The formation energy is relative to fcc Cu, tetragonal In, α-Ga and diamond Ge.", "The CuGa₂ in the mixture lies 21 meV per atom below a measured form, which is in space group P4/mmm (COD 1524302).", "No lower state came from starting with parallel or opposed spins."]}, "run_times": {"relaxation_and_ground_state": ["The learned potential PET-MAD, first guess at the structure, which DFT may not use (9 atoms): 12 s on 4 vCPUs (AMD EPYC).", "r²SCAN single point, 11 runs: from 12 s (9 atoms, 250 k-points, light settings) to 68 s (18 atoms, 5×5×5 k-mesh, spin-polarised, light settings) on 4 vCPUs, summing to 5.5 min.", "r²SCAN single point, 2 runs (18 atoms, spin-polarised, light settings): 20 s (162 k-points) and 53 s (180 k-points) on 16 vCPUs.", "r²SCAN relaxation (9 atoms, 243 k-points, 5 steps): 28 s on 4 vCPUs (Intel Xeon).", "r²SCAN single point with band energies (9 atoms, 360 k-points, bands at 134 k-points): 8 s on 16 vCPUs (AMD EPYC).", "Together these used 46 vCPU-minutes."]}}